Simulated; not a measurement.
{"formula": "LaIrSi", "space_group": "P2_13", "property": "dilute substitutional solute", "of": {"solute": "Ti"}, "method": {"name": "r²SCAN supercell, relaxed in a fixed cell and corrected for its strain", "program": "dft", "known_error": "In pure non-magnetic metals, plain r²SCAN missed 22 measured heats of solution by 0.13 eV on average and up to 0.5, 32 changes of volume by 0.6 Å³ and up to 3.8, with transition metals' the worst, and 18 bindings with a vacancy by 0.07 eV and up to 0.2, and all three heats at saturation were 0.3 to 0.7 eV too high; no compound was checked."}, "notes": ["One atom of Ti took the place of one of Si or Ir or La in a supercell of 48 atoms that repeats every 11.1 Å, and the atoms were relaxed in the fixed cell. Each of three unlike sites was calculated.", "The values leave out spin–orbit coupling."], "caution": "Some of these results are doubtful; see the notes after them.", "structure": {"cell": {"a": 6.413}, "sites": [["La", "4a", 0.1114, 0.1114, 0.1114], ["Ir", "4a", 0.8245, 0.8245, 0.8245], ["Si", "4a", 0.4068, 0.4068, 0.4068]], "relaxed_in": "r²SCAN", "starting_structure": "a measured one from the Crystallography Open Database"}, "values": {"replaces": "Si", "heat_of_solution_from_its_element_eV": 0.49, "chemical_potential_of_the_replaced_atom_for_that_heat_from_its_element_eV": -1.7, "heat_of_solution_at_saturation_eV": 1.22, "change_of_volume_Å3_per_solute_atom": 8.0, "solute_moment_μB": 0.3}, "ground_state": {"method": "r²SCAN", "program": "dft", "energy_above_hull_meV_per_atom": 0, "magnetic_order": "none"}, "notes_on_the_results": {"notes": ["Its heat of solution on Si is 0.49 eV, counted from ω-Ti (space group P6/mmm, lower in r²SCAN than its usual form). That is for the growth of the host that favours the solute most, with a chemical potential, counted from the element at 0 K, of −1.70 eV for Si, in equilibrium with solid LaIr from Alexandria. The heat would be 1.07 eV on Ir and 1.76 eV on La, in the growth that favours each. So those differences needn't be site preferences. The Ti prefers the site of Si to that of Ir by 1.26 eV where the host is grown poorest in Si, the site of Si to that of Ir by 0.01 eV where it is poorest in Ir, and the site of Si to that of Ir by 0.88 eV where it is poorest in La. At saturation the heat on Si is 1.22 eV, with chemical potentials, counted from the elements at 0 K, of −0.55 eV for Ti and −1.52 eV for Si, in equilibrium with solid LaTi₂Ir₂ from OQMD, solid La₅IrSi₂ (structure by analogy) and solid La₂Ir from Alexandria. That heat depends on how stable solid LaTi₂Ir₂, solid La₅IrSi₂ and solid La₂Ir really are, for which only a predicted structure was used. The higher the heat at saturation, the less dissolves.", "With the Ti on Si, relaxing moves the nearest atoms: 3 Ir by 0.08 Å outwards. The Ti stays on the site, and as nearest neighbours has 3 Ir at 2.41 Å. By the cell's stress and the host's bulk modulus, each atom of Ti would swell the crystal by 8.0 Å³, or 37% of a mean atom's volume. For the fixed cell's strain, 0.02 eV has been taken off its energy there. The Ti has a moment of 0.28 μB. A real solute's may fluctuate or be screened, which this calculation can't show, and its size and heat depend on it. The cell has a net moment of 0.51 μB, along the solute's.", "On Ir the Ti would change the volume by −2.4 Å³, ends 1.13 Å off the site, has next to no moment, and has 3 Si at 2.50 Å and 1 La at 2.66 Å. On La it would change the volume by −11.4 Å³, ends 0.59 Å off the site, has a moment of 0.86 μB, and has 1 Ir at 2.61 Å and 3 Si at 2.84 to 3.06 Å.", "No site between the atoms was calculated. Each cell was relaxed again after the Ti had been pushed 0.3 Å off its place, so that no symmetry could hold it. That lowered the cell's energy by 0.03 eV for the lone Ti on La, and the results above are for that form. A lower form may still have been missed. Zero-point motion and the entropy of vibrations are left out.", "The remaining notes are on the crystal's structure and ground state.", "Learned potentials relaxed some other structures of this formula and put them higher, and DFT didn't calculate them, so one may still be lower."]}, "run_times": {"this_property": ["Choice of a supercell: 2 s on 16 vCPUs (AMD EPYC).", "r²SCAN single point, 10 runs: from 13 s (12 atoms, 864 k-points) to 5.7 min (48 atoms, 6×6×6 k-mesh, spin-polarised) on 16 vCPUs (AMD EPYC), summing to 19 min.", "r²SCAN single point (48 atoms, 6×6×6 k-mesh, spin-polarised): 9.3 min on 32 vCPUs (AMD EPYC).", "r²SCAN relaxation in a fixed cell, 12 runs (48 atoms, 3×3×3 k-mesh): from 33 s (4 steps) to 8.3 min (spin-polarised, 10 steps) on 16 vCPUs (AMD EPYC), summing to 25 min.", "Together these used 17 vCPU-hours.", "Its runs, timed or not, include those on the perfect crystal, but not any shared ones behind its elements' energies and its competing phases."]}}